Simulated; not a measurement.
{"formula": "Cr3Mn2Ga2", "space_group": "R-3m", "property": "Bader charges", "method": {"name": "r²SCAN, with Bader's analysis of the density", "program": "our DFT code", "known_error": "In our tests on over 100 crystals, our DFT code's and VASP's mean charges of an element differed by 0.01 e in the median, and by about 0.3 e at most, in perchlorates, where our DFT code's match a calculation with all the electrons."}, "notes": ["A Bader charge is not an oxidation state: in a salt it's usually smaller, and in an alloy it also counts how the atoms share the space.", "Our own script averages the atoms' charges, and gives any maximum of the density on a bond between two like atoms of a non-metal or metalloid to those atoms.", "Electrons between the atoms, as in an electride, count as an atom's unless the density has a maximum there.", "The remaining notes are on the crystal's structure and ground state.", "r²SCAN puts the magnetic metals Cr, Fe and Co too low in energy beside many of their compounds, so one that has been made can seem unstable, most of all where that element is among its competing phases.", "r²SCAN can give a metal moments that are too large, or that the real one lacks, and can choose the wrong order.", "r²SCAN's large moments on Cr made several metals' volumes over 5% too large in our tests."], "structure": {"cell": {"a": 4.302, "c": 18.549}, "sites": [["Cr", "3a", 0, 0, 0], ["Cr", "6c", 0, 0, 0.149], ["Mn", "6c", 0, 0, 0.2847], ["Ga", "6c", 0, 0, 0.4277]], "relaxed_in": "r²SCAN", "starting_structure": "a calculated one from the Alexandria database"}, "values": {"mean_charges_e": {"Cr": 0.22, "Mn": 0.16, "Ga": -0.49}, "mean_basin_volumes_Å3": {"Cr": 13.3, "Mn": 13.3, "Ga": 16.2}}, "ground_state": {"method": "r²SCAN", "program": "our DFT code", "energy_above_hull_meV_per_atom": 44, "magnetic_order": "antiferromagnetic"}, "run_times": {"this_property": ["Our DFT code, r²SCAN single point with Bader charges (14 atoms, 578 k-points, spin-polarised): 29 s on 16 vCPUs (AMD EPYC)."]}}